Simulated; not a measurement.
{"formula": "SrEuCu2Sn4", "space_group": "Amm2", "property": "plasma frequency and Fermi velocity", "method": {"name": "r²SCAN", "program": "The DFT code and BoltzTraP2 26.3.1", "known_error": "In our tests on 28 metals, its plasma frequencies missed the measured ones by 13% in the median and were mostly too high, most of all in the magnets Fe and FeSn, at 1.7 and 2.6 times the measured."}, "notes": ["BoltzTraP2 interpolated the bands from 9788 irreducible k-points. The sums over the Fermi surface are at 300 K, without spin–orbit coupling. The plasma frequency is Drude's, unscreened. All electrons are taken to have one mean free path λ, which isn't calculated. Correlations that make electrons heavier are left out.", "These are the figures of the magnetic order that is given, and can change much with that order.", "The remaining notes are on the crystal's structure and ground state.", "r²SCAN puts Eu's filled 4f levels too high, which narrows the gap of a compound of divalent Eu or closes it, and its volume can be 5% too small.", "r²SCAN can choose the wrong magnetic order in a metal."], "values": {"plasma_frequency_eV": 3.61, "rms_fermi_velocity_1e5_m_per_s": 5.68, "resistivity_times_mean_free_path_1e-16_ohm_m2": 23.5, "lowest_plasma_frequency_eV": 2.08, "highest_plasma_frequency_eV": 4.18, "resistivity_times_mean_free_path_along_best_axis_1e-16_ohm_m2": 18.2, "resistivity_times_mean_free_path_along_worst_axis_1e-16_ohm_m2": 51.3}, "structure": {"cell": {"a": 4.526, "b": 4.559, "c": 19.323}, "sites": [["Sr", "2a", 0, 0, 0], ["Eu", "2b", 0.5, 0, 0.2161], ["Cu", "2a", 0, 0, 0.7827], ["Cu", "2b", 0.5, 0, 0.4321], ["Sn", "2a", 0, 0, 0.357], ["Sn", "2a", 0, 0, 0.652], ["Sn", "2b", 0.5, 0, 0.5653], ["Sn", "2b", 0.5, 0, 0.8562]], "relaxed_in": "r²SCAN", "starting_structure": "a calculated one from the Open Quantum Materials Database"}, "ground_state": {"method": "r²SCAN", "program": "dft", "energy_above_hull_meV_per_atom": 0, "magnetic_order": "antiferromagnetic"}, "notes_on_the_results": {"notes": ["The plasma frequency is 4.18 eV along a, 4.17 along b and 2.08 along c, with a root mean square of 3.61. On their own k-mesh, these sums have 0.39 states per eV and atom at the Fermi level.", "The resistivity times λ is 18.2 × 10⁻¹⁶ Ω m² along b, 18.7 along a and 51.3 along c, with a harmonic mean of 23.5.", "The remaining notes are on the crystal's structure and ground state.", "Spin–orbit coupling takes the ground state's density of states at the Fermi level from 0.36 to 0.44 per eV per atom."]}, "run_times": {"this_property": ["r²SCAN single point with band energies, 40 runs (16 atoms, 288 k-points, spin-polarised): from 86 s (bands at 59 k-points) to 2.9 min (bands at 320 k-points) on 16 vCPUs (AMD EPYC), summing to 88 min.", "BoltzTraP2, band interpolation and Boltzmann transport, 4 runs (16 atoms): from 5 s (22 bands, 59 irreducible k-points) to 17 s (24 bands, 1,145 irreducible k-points) on 4 vCPUs (AMD EPYC), summing to 37 s.", "BoltzTraP2, band interpolation and Boltzmann transport, 2 runs (16 atoms, 24 bands): 51 s (3,441 irreducible k-points) and 4.8 min (9,788 irreducible k-points) on 32 vCPUs.", "Together these used 27 vCPU-hours."]}}